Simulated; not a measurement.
{"formula": "ZnVO3", "space_group": "Cmcm", "property": "dielectric response", "method": {"name": "PBEsol+U (U = 2.4 eV on V) perturbation theory, at 0 K, in its magnetic order", "program": "dft", "known_error": "In our tests of PBEsol on magnetic insulators, nearly all with a U, the electronic permittivity was typically 17% above the measured one (17 crystals, whose mean errors ran from 5 to 40%), and the static one typically 15% off, mostly too high, and at worst by about 43% (19, many measured at room temperature)."}, "notes": ["The indices and the reflectance, at normal incidence, hold well below the gap and above the vibrations, and the polarisability is by Clausius and Mossotti's relation. A single permittivity is a mean over directions, and the single index and the reflectance follow from the mean electronic permittivity. The principal indices are listed lowest first, and the birefringence is their spread.", "Tensors have x along a and y in the plane of a and b, and a Born tensor is that of the atom at its site's listed position, with a row for each direction of the field. An element's sites are numbered in the structure's order.", "The listed frequencies are harmonic, at Γ and transverse, with each degenerate set given once. Stability away from Γ wasn't calculated.", "The remaining notes are on the crystal's structure and ground state.", "r²SCAN+U can choose the wrong magnetic order, or give one to a crystal that really has none.", "A U can give moments to a compound with one d electron that really has none, as it does the metal SrVO₃, and VO₂, whose ions really pair."], "caution": "The crystal's structure or ground state is in some doubt; see the notes after the results.", "values": {"static_permittivity": 8.43, "electronic_permittivity": 4.09, "ionic_permittivity": 4.34, "refractive_index": 2.02, "principal_refractive_indices": [1.962, 2.042, 2.06], "birefringence": 0.097, "reflectance_below_the_gap": 0.114, "electronic_polarisability_Å3_per_formula_unit": 8.41, "static_permittivity_tensor": [[8.46, 0, 0], [0, 6.47, 0], [0, 0, 10.3]], "electronic_permittivity_tensor": [[3.85, 0, 0], [0, 4.17, 0], [0, 0, 4.24]], "born_charges_e": [{"site": "Zn", "mean": 2.45, "tensor": [[2.78, 0, 0], [0, 2.41, 0], [0, 0, 2.16]]}, {"site": "V", "mean": 3.23, "tensor": [[2.47, 0, 0], [0, 3.47, 0], [0, 0, 3.74]]}, {"site": "O1", "mean": -1.7, "tensor": [[-0.68, 0, 0], [0, -3.75, 0], [0, 0, -0.67]]}, {"site": "O2", "mean": -1.99, "tensor": [[-2.29, 0, 0], [0, -1.07, 0.31], [0, 0.56, -2.61]]}], "infrared_active_frequencies_cm-1": [117, 175, 212, 276, 280, 303, 457, 502, 558, 678, 950], "permittivity_that_each_adds": [0.82, 0.44, 0.05, 0.59, 0.36, 0.05, 0.09, 1.12, 0.51, 0.02, 0.29], "other_optical_frequencies_cm-1": [81, 162, 171, 171, 185, 191, 308, 340, 345, 358, 419, 437, 579, 601, 647, 970], "highest_polar_longitudinal_frequency_cm-1": 1049}, "structure": {"cell": {"a": 5.267, "b": 10.139, "c": 5.217}, "sites": [["Zn", "4c", 0, 0.0775, 0.25], ["V", "4c", 0, 0.4281, 0.25], ["O", "4c", 0, 0.2653, 0.25], ["O", "8e", 0.2639, 0, 0]], "relaxed_in": "r²SCAN+U (U = 1 eV on V)", "starting_structure": "a guess, made by putting other elements into another crystal's structure, and relaxing or resizing it with learned potentials"}, "ground_state": {"method": "r²SCAN+U", "program": "dft", "energy_above_hull_meV_per_atom": 5, "magnetic_order": "ferromagnetic", "kind_of_order_is_decided_in_this_method": false}, "notes_on_the_results": {"notes": ["Perturbation theory here doesn't take r²SCAN+U with spin, so the crystal was relaxed again in PBEsol+U, with a U of 2.4 eV on V. These results are for that crystal, and the structure that is given is the one from which it began. The new cell is 0.3% smaller, and its gap on the k-mesh is 2.25 eV.", "Of the 4.34 that the ions add to the mean permittivity, 1.12 comes from the vibration at 502 cm⁻¹ (kinetic energy 66% O and 33% V), 0.82 from that at 117 cm⁻¹ (47% O, 42% Zn and 11% V) and 0.59 from that at 276 cm⁻¹ (44% Zn, 32% O and 23% V). The polar vibrations' mean frequency, weighted by what each adds and taken over inverse squares, is 214 cm⁻¹.", "The lowest optical vibration's kinetic energy is 74% O, 15% Zn and 11% V, and the highest one's 80% O and 20% V.", "The structure's symmetry forbids piezoelectricity.", "The remaining notes are on the crystal's structure and ground state.", "The magnetic order is undecided, since the lowest states are too close to rank with confidence.", "The gap depends on the order: in r²SCAN+U and on the same k-points, another state, with opposed spins and no net moment, has a gap that is 0.19 eV wider."]}, "run_times": {"this_property": ["PBEsol+U single point, 5 runs (10 atoms, spin-polarised): from 4 s (36 k-points, light settings) to 30 s (300 k-points) on 4 vCPUs, summing to 62 s.", "PBEsol+U search for the lowest filling of the orbitals, 2 runs (10 atoms, 3×3×3 k-mesh, spin-polarised, light settings): 5 to 7 s each on 4 vCPUs.", "PBEsol+U relaxation (10 atoms, 72 k-points, spin-polarised, 6 steps): 48 s on 4 vCPUs (Intel Xeon).", "PBEsol+U single point with band energies (10 atoms, 300 k-points, bands at 91 k-points, spin-polarised): 12 s on 16 vCPUs (AMD EPYC).", "PBEsol+U single point with band energies, 2 runs (10 atoms, 300 k-points, spin-polarised): 17 s (bands at 42 k-points) and 22 s (bands at 7 k-points) on 4 vCPUs (AMD EPYC).", "PBEsol+U DFPT Γ-point phonons, permittivity and Born charges with their ground state (10 atoms, 5×5×5 k-mesh, 6×6×6 k-mesh for the field's response in a reduced basis, spin-polarised): 2.8 min on 16 vCPUs (Intel Xeon).", "Together these used 58 vCPU-minutes."]}}